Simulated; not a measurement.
{"formula": "TbPdAl", "space_group": "P-62m", "property": "surface energy and work function", "of": {"face": "(1 1 -2 1)", "terminations": ["2 Pd, with 2 Tb at 0.22 Å beneath it as cut", "Al, with Pd at 0.09 Å beneath it as cut"]}, "method": {"name": "r²SCAN on a slab", "program": "our DFT code", "known_error": "In our r²SCAN tests, work functions were 0.2 eV too low on average and up to 0.7 (37 faces of 16 crystals), and five elements' mean surface energies within 21% of measurement; compounds' are untested."}, "notes": ["The surface stress is rough: in our test on one face of a metal, it went from 0.8 to 1.9 N/m with the mesh and the thickness.", "The cut breaks 13.5 Tb–Al (3.22 to 3.29 Å), 10.5 Tb–Pd (2.95 to 2.96 Å), 7.5 Pd–Al (2.64 to 2.78 Å), 6.0 Tb–Tb (3.67 Å) and 3.0 Al–Al (2.85 Å) bonds per nm², for the two new faces together.", "The slab's two sides differ, so its energy and stress are their means, and any pair of numbers is in the order of the terminations.", "The slab is bare and stoichiometric. A learned potential (PET-OMat) chose its cut and starting positions, from which r²SCAN relaxed it, with its middle held. A reconstruction may have been missed, and no other thickness was tried.", "The remaining notes are on the crystal's structure and ground state.", "A real form can lie above another if it is made at high pressure or temperature. DFT can also misrank two forms, as r²SCAN puts rutile above anatase, and hcp Co above bcc.", "Tb is calculated as trivalent, with its 4f electrons held in the core, so their moment and levels are left out. Its PAW file is pslibrary's, regenerated with an added f projector that was set by agreement with VASP."], "caution": "The crystal's structure or ground state is in some doubt; see the notes after the results.", "structure": {"cell": {"a": 7.062, "c": 4.131}, "sites": [["Tb", "3f", 0.4172, 0, 0], ["Pd", "1a", 0, 0, 0], ["Pd", "2d", "1/3", "2/3", 0.5], ["Al", "3g", 0.7671, 0, 0.5]], "relaxed_in": "r²SCAN", "starting_structure": "a calculated one from the Materials Project", "slab": {"atoms": 36, "thickness_A": 10.7, "surface_cell": {"a": 8.18, "b": 8.18, "gamma": 96.8}}}, "values": {"mean_surface_energy_J_per_m2": 1.3, "work_function_eV": [3.52, 4.0], "mean_tensile_surface_stress_averaged_over_directions_N_per_m": 1.0, "outer_atoms_move_out_from_slab_middle_A": [{"Pd": -0.19}, {"Al": -0.19}]}, "ground_state": {"method": "r²SCAN", "program": "our DFT code", "energy_above_hull_meV_per_atom": 11, "magnetic_order_without_4f_moments": "none"}, "notes_on_the_results": {"notes": ["The remaining notes are on the crystal's structure and ground state.", "The crystal lies 11 meV per atom above another structure of this formula, one from the Materials Project in space group Pnma."]}, "run_times": {"this_property": ["The learned potential PET-OMat, first guess at the structure, which DFT may not use (9 atoms): 14 s on 4 vCPUs (AMD EPYC).", "The learned potential PET-OMat, screening and relaxations of candidate slabs, 3 runs (at most 112 atoms): from 29 s (1 face) to 2.4 min (11 faces) on 16 vCPUs, summing to 4.0 min.", "Our DFT code, r²SCAN relaxation in a fixed cell, 3 runs (cell with vacuum): from 28 s (27 atoms, 36 k-points, 7 steps) to 1.9 min (36 atoms, 25 k-points, 5 steps) on 16 vCPUs, summing to 3.7 min.", "Our DFT code, r²SCAN single point, 3 runs (cell with vacuum): from 18 s (27 atoms, 64 k-points) to 68 s (36 atoms, 49 k-points) on 16 vCPUs, summing to 2.3 min.", "Our DFT code, r²SCAN single point, 3 runs (9 atoms): from 56 s (1,024 k-points) to 3.4 min (1,232 k-points) on 4 vCPUs (Intel Xeon), summing to 7.7 min.", "Together these used 3.2 vCPU-hours.", "These runs were for 3 cuts of its faces together."]}}